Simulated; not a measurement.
{"material": "amorphous SiO₂/largely crystalline HfO₂ with an oxide layer of 50% Ge and 50% Ti", "family": "dipole layers between amorphous silica and largely crystalline hafnia", "design": {"dopant": "Ge", "codopant": "Ti", "share": 50}, "added_cations_1e14_per_cm2": {"Ge": 3.63, "Ti": 3.63}, "method": "Learned potentials made this structure. NEP89 quenched the two films, and PET-MAD relaxed them, and then, with every mass set to 25 u, melted the middle of the stack at 5000 K, held it at 3200 K for 4.5 ps, cooled it to 1400 K in 9 ps and then to 100 K, and relaxed it. r²SCAN at 500 eV (PAW, Γ point, dipole correction) then relaxed it for up to 12 steps, towards 0.12 eV/Å. Atoms tagged 0 stayed where the potentials put them, and those tagged 2 moved as one body. The undoped stacks' and crystalline oxides' values were calculated beforehand in the DFT code, with the same PAW files. A threshold shift is the vacuum step of a blank, which is the same stack with a layer of HfO₂, less this stack's.", "check_against_measurements": "This method missed its check: for six elements, differences between mean shifts were 0.32 V off, where 0.25 was allowed and predicting no change gives 0.44. That supports a large change's direction, and not its size. The other quantities are unchecked. No measured shift was compared for Ge. Measured with Ti alone, in other stacks: about +0.25 V for 1 nm of its oxide (Maeng et al., Applied Physics Letters 96, 082905, 2010).", "limits": "There is no silicon channel, gate metal or fixed charge, and the layer was put at the interface by hand. The potentials have no explicit long-range electrostatics. PET-MAD's energies favour large dipoles more than r²SCAN's do, so it probably exaggerates differences between layers. The slab's free faces can set its gap. The melt's height is fixed by an assumed volume for each oxide, which the added thickness mostly repeats.", "note": "This is one small glass. Its step scatters from glass to glass by 0.6 to 1.2 V, depending on the layer, so only the mean of many is a prediction. A state's shares are as the DFT code divides it among the atoms, and another division would give other shares.", "zero_of_the_shifts": "The blank only adds HfO₂ to HfO₂, which should shift nothing, yet its vacuum step lies 0.26 ± 0.05 V from that of the stack with no layer, for an unknown cause. So the zero of these shifts is unsure by about that much, and those from the blank were mostly more negative than the measured ones. This layer's mean shift is negative from the blank and positive from the stack with no layer, so the calculation doesn't show which way it moves a threshold.", "threshold_shift_of_all_cells_V": {"mean": -0.12, "standard_error": 0.07, "cells": 124, "mean_from_the_stack_with_no_layer": 0.134}, "r2SCAN": {"vacuum_step_hafnia_less_silica_eV": -2.395, "slab_gap_eV": 3.642, "highest_filled_state_shares": {"Si": 0.0, "O": 0.95, "Hf": 0.05, "Ti": 0.0, "Ge": 0.0}, "lowest_empty_state_shares": {"Si": 0.0, "O": 0.21, "Hf": 0.05, "Ti": 0.73, "Ge": 0.01}, "threshold_shift_V": -0.007, "largest_force_left_eV_per_angstrom": 0.098, "dopants": {"Ge": {"effective_coordination_number": 3.96, "oxygen_bond_angstrom": 1.747, "share_of_its_oxygens_on_Si": 0.2, "share_of_its_oxygens_on_Hf": 0.47}, "Ti": {"effective_coordination_number": 3.88, "oxygen_bond_angstrom": 1.821, "share_of_its_oxygens_on_Si": 0.2, "share_of_its_oxygens_on_Hf": 0.53}}, "Si_O_Si_bridges": 43, "oxygens_on_one_Si": 10, "O_O_bonds": 0}, "structure_from_the_learned_potentials": {"cell_angstrom": [10.5, 10.5, 29.0], "elements": "Si O O O O O Si Si Si O O Si O O O O Si O Si O O Si Si O O O Si O O Si O O Si Si O Si O Si O O Si Si Si O O O O O Si O O O O O O O O O Si O O O Si O Si O Si O O O Si O Hf Hf Hf O O O O O O O O O O O O Hf Hf Hf O O Hf Hf Hf O Hf Hf O Hf Hf O O O O O Hf O O O Hf Hf O Hf O O O Hf O Hf O O O O O O O O Hf O O O O O O Hf Hf Hf O Hf O O O O Ti O Ge O Ge Ti O O O Ti O Ge O O O O O O O Ge O O O Ti", "tags": "111000101110100101011000000101000111100011001001010100101011011010010101222211222112211111121122212121211122111121112212211112222212212122211122111111111111111111111111", "positions_angstrom": [[9.328, 5.876, 11.032], [9.022, 4.99, 9.731], [4.645, 9.98, 10.154], [1.648, 9.165, 5.582], [3.771, 7.743, 5.204], [7.476, 1.032, 5.845], [4.376, 1.863, 12.994], [8.667, 5.42, 8.258], [6.756, 5.07, 11.682], [3.008, 2.703, 13.645], [5.956, 4.815, 13.026], [5.131, 8.196, 5.991], [0.953, 1.087, 12.511], [7.151, 5.95, 8.138], [3.136, 3.356, 7.147], [6.402, 6.512, 10.954], [9.757, 3.975, 6.235], [8.839, 7.408, 10.804], [4.71, 3.02, 7.119], [4.494, 2.245, 11.401], [1.93, 4.567, 9.177], [0.182, 9.459, 6.198], [2.316, 7.725, 5.9], [6.136, 0.165, 7.867], [9.752, 8.157, 5.86], [8.655, 4.036, 7.424], [6.038, 0.501, 6.307], [3.852, 0.352, 13.392], [9.465, 2.635, 5.43], [1.726, 4.92, 10.765], [4.958, 1.707, 6.181], [1.26, 6.576, 5.481], [10.224, 6.617, 6.045], [3.476, 9.041, 10.744], [3.898, 6.462, 13.944], [5.628, 2.535, 10.213], [9.499, 8.124, 14.302], [5.891, 5.716, 7.149], [1.317, 1.88, 8.448], [0.708, 3.971, 6.952], [6.09, 10.295, 9.451], [2.923, 6.918, 12.767], [0.189, 0.71, 8.607], [9.818, 6.382, 7.617], [7.033, 8.608, 12.401], [0.458, 9.828, 7.773], [9.933, 0.17, 5.482], [6.549, 1.188, 10.17], [9.016, 1.282, 6.198], [2.854, 5.746, 11.604], [6.062, 6.858, 5.975], [10.352, 0.445, 10.152], [9.345, 1.273, 7.819], [4.539, 5.926, 8.04], [3.449, 7.718, 9.808], [2.402, 7.455, 7.51], [8.348, 5.186, 12.129], [9.585, 5.311, 5.307], [0.755, 10.429, 11.391], [2.144, 9.952, 10.704], [4.741, 8.423, 7.561], [3.547, 8.329, 12.199], [0.384, 8.507, 13.592], [5.104, 2.772, 8.663], [7.286, 7.901, 10.975], [5.697, 9.625, 5.484], [1.774, 3.389, 8.018], [0.416, 5.792, 11.172], [5.662, 4.224, 6.549], [6.454, 3.857, 10.64], [3.788, 7.325, 8.317], [6.99, 8.98, 9.791], [4.427, 4.517, 23.356], [7.927, 9.769, 23.375], [6.177, 1.852, 22.26], [7.927, 0.737, 21.982], [2.726, 7.654, 20.136], [9.673, 9.735, 19.956], [6.179, 8.475, 23.744], [4.428, 3.264, 21.772], [7.931, 8.518, 21.789], [6.32, 9.796, 19.878], [3.525, 2.814, 17.829], [6.175, 5.664, 23.789], [6.174, 0.418, 23.796], [2.706, 1.11, 16.08], [6.109, 2.066, 19.962], [5.373, 5.46, 14.787], [4.307, 9.104, 19.811], [5.707, 6.172, 18.377], [6.252, 7.22, 20.122], [4.427, 0.736, 21.974], [7.589, 8.755, 14.248], [0.848, 3.31, 19.693], [4.427, 9.771, 23.371], [0.927, 0.738, 21.975], [0.927, 4.518, 23.362], [7.927, 3.344, 19.659], [4.429, 8.516, 21.788], [6.438, 0.71, 18.305], [7.926, 4.516, 23.36], [1.377, 5.132, 19.329], [2.677, 0.421, 23.792], [9.69, 2.082, 20.187], [6.061, 9.071, 15.576], [4.802, 6.561, 16.444], [2.679, 7.106, 22.269], [9.674, 3.225, 23.735], [2.536, 10.138, 19.878], [6.245, 1.365, 16.425], [4.452, 3.492, 19.572], [1.018, 8.699, 19.596], [9.68, 8.477, 23.745], [7.89, 8.514, 19.559], [9.439, 4.566, 19.043], [4.898, 8.187, 18.146], [7.928, 5.992, 21.976], [9.676, 1.855, 22.264], [6.372, 4.492, 19.396], [9.679, 7.108, 22.27], [2.679, 5.665, 23.79], [0.48, 7.422, 18.042], [0.738, 2.075, 18.154], [9.662, 7.148, 20.162], [2.654, 2.326, 20.087], [2.678, 3.225, 23.727], [0.922, 3.264, 21.778], [9.678, 0.42, 23.796], [2.677, 1.854, 22.258], [7.927, 3.265, 21.775], [7.168, 6.731, 14.87], [9.677, 5.665, 23.79], [0.929, 5.989, 21.976], [0.889, 10.096, 18.003], [0.928, 8.515, 21.788], [9.694, 0.636, 18.549], [0.927, 9.772, 23.371], [6.178, 7.107, 22.268], [6.176, 3.223, 23.729], [2.51, 0.92, 18.269], [4.073, 5.271, 19.012], [7.75, 7.113, 17.922], [4.428, 5.99, 21.971], [2.677, 8.477, 23.742], [2.783, 10.282, 14.791], [1.623, 3.39, 11.264], [4.773, 8.297, 16.378], [4.434, 0.247, 18.373], [10.132, 3.776, 15.239], [7.171, 1.714, 14.951], [1.257, 3.596, 15.948], [8.061, 9.954, 18.002], [9.62, 5.288, 15.956], [2.968, 3.017, 16.034], [3.266, 8.951, 15.889], [10.444, 6.055, 18.944], [8.717, 2.751, 15.31], [7.914, 0.201, 14.423], [6.728, 4.971, 16.723], [1.156, 9.672, 14.442], [8.107, 2.003, 18.232], [5.778, 2.114, 13.745], [0.048, 9.202, 12.15], [1.41, 2.727, 12.821], [0.17, 3.689, 13.556], [1.434, 7.279, 13.356], [4.345, 3.95, 15.517], [8.03, 6.098, 16.353]]}, "structure_after_r2SCAN": {"cell_angstrom": [10.5, 10.5, 29.0], "elements": "Si O O O O O Si Si Si O O Si O O O O Si O Si O O Si Si O O O Si O O Si O O Si Si O Si O Si O O Si Si Si O O O O O Si O O O O O O O O O Si O O O Si O Si O Si O O O Si O Hf Hf Hf O O O O O O O O O O O O Hf Hf Hf O O Hf Hf Hf O Hf Hf O Hf Hf O O O O O Hf O O O Hf Hf O Hf O O O Hf O Hf O O O O O O O O Hf O O O O O O Hf Hf Hf O Hf O O O O Ti O Ge O Ge Ti O O O Ti O Ge O O O O O O O Ge O O O Ti", "tags": "111000101110100101011000000101000111100011001001010100101011011010010101222211222112211111121122212121211122111121112212211112222212212122211122111111111111111111111111", "positions_angstrom": [[9.466, 5.846, 11.02], [9.113, 4.998, 9.708], [4.85, 9.911, 10.211], [1.648, 9.165, 5.582], [3.771, 7.743, 5.204], [7.476, 1.032, 5.845], [4.662, 1.844, 12.986], [8.667, 5.42, 8.258], [6.878, 5.086, 11.58], [3.271, 2.621, 13.662], [6.035, 4.811, 12.894], [5.131, 8.196, 5.991], [1.137, 1.07, 12.512], [7.151, 5.95, 8.138], [3.136, 3.356, 7.147], [6.571, 6.555, 10.888], [9.757, 3.975, 6.235], [9.03, 7.397, 10.795], [4.71, 3.02, 7.119], [4.702, 2.244, 11.405], [1.955, 4.562, 9.177], [0.182, 9.459, 6.198], [2.316, 7.725, 5.9], [6.136, 0.165, 7.867], [9.752, 8.157, 5.86], [8.655, 4.036, 7.424], [6.038, 0.501, 6.307], [4.204, 0.313, 13.372], [9.465, 2.635, 5.43], [1.877, 4.885, 10.776], [4.958, 1.707, 6.181], [1.26, 6.576, 5.481], [10.224, 6.617, 6.045], [3.611, 9.045, 10.748], [4.108, 6.458, 13.926], [5.757, 2.548, 10.156], [9.738, 8.148, 14.326], [5.891, 5.716, 7.149], [1.317, 1.88, 8.448], [0.708, 3.971, 6.952], [6.236, 10.294, 9.44], [3.095, 6.894, 12.764], [0.189, 0.71, 8.607], [9.818, 6.382, 7.617], [7.238, 8.611, 12.37], [0.458, 9.828, 7.773], [9.933, 0.17, 5.482], [6.695, 1.213, 10.108], [9.016, 1.282, 6.198], [3.004, 5.749, 11.584], [6.062, 6.858, 5.975], [10.454, 0.42, 10.174], [9.345, 1.273, 7.819], [4.539, 5.926, 8.04], [3.476, 7.738, 9.809], [2.402, 7.455, 7.51], [8.451, 5.175, 12.095], [9.585, 5.311, 5.307], [0.928, 10.43, 11.373], [2.339, 10.035, 10.687], [4.741, 8.423, 7.561], [3.662, 8.335, 12.208], [0.63, 8.485, 13.593], [5.104, 2.772, 8.663], [7.484, 7.924, 10.93], [5.697, 9.625, 5.484], [1.774, 3.389, 8.018], [0.533, 5.666, 11.234], [5.662, 4.224, 6.549], [6.589, 3.886, 10.521], [3.788, 7.325, 8.317], [7.211, 9.021, 9.752], [4.765, 4.396, 23.308], [8.265, 9.649, 23.326], [6.514, 1.732, 22.211], [8.265, 0.617, 21.934], [3.07, 7.547, 20.09], [10.013, 9.604, 19.904], [6.516, 8.354, 23.695], [4.766, 3.143, 21.723], [8.268, 8.398, 21.741], [6.671, 9.686, 19.828], [3.865, 2.711, 17.773], [6.512, 5.544, 23.741], [6.511, 0.298, 23.747], [3.017, 1.03, 16.038], [6.459, 1.95, 19.916], [5.607, 5.435, 14.693], [4.643, 9.022, 19.784], [6.023, 6.06, 18.325], [6.584, 7.099, 20.074], [4.765, 0.616, 21.926], [7.83, 8.725, 14.204], [1.176, 3.184, 19.647], [4.764, 9.651, 23.323], [1.264, 0.617, 21.927], [1.264, 4.398, 23.314], [8.255, 3.202, 19.606], [4.767, 8.396, 21.74], [6.792, 0.58, 18.222], [8.263, 4.396, 23.312], [1.707, 4.997, 19.234], [3.014, 0.3, 23.744], [10.023, 1.947, 20.138], [6.408, 9.024, 15.648], [5.112, 6.49, 16.409], [3.016, 6.986, 22.22], [10.011, 3.104, 23.687], [2.868, 10.036, 19.837], [6.561, 1.306, 16.374], [4.799, 3.36, 19.512], [1.37, 8.578, 19.543], [10.018, 8.357, 23.697], [8.218, 8.393, 19.503], [9.768, 4.436, 19.015], [5.211, 8.089, 18.132], [8.265, 5.872, 21.928], [10.014, 1.735, 22.215], [6.721, 4.358, 19.258], [10.016, 6.988, 22.222], [3.016, 5.545, 23.741], [0.818, 7.302, 17.996], [1.077, 1.954, 18.116], [9.997, 7.008, 20.11], [2.99, 2.212, 20.036], [3.016, 3.105, 23.679], [1.26, 3.144, 21.729], [10.016, 0.3, 23.748], [3.015, 1.734, 22.21], [8.264, 3.145, 21.726], [7.408, 6.679, 14.772], [10.014, 5.545, 23.741], [1.266, 5.869, 21.927], [1.242, 9.97, 17.96], [1.265, 8.395, 21.74], [10.042, 0.496, 18.495], [1.264, 9.651, 23.322], [6.515, 6.987, 22.22], [6.513, 3.102, 23.68], [2.855, 0.813, 18.211], [4.41, 5.153, 19.014], [8.045, 7.012, 17.858], [4.766, 5.87, 21.923], [3.015, 8.357, 23.694], [3.106, 10.221, 14.738], [1.94, 3.349, 11.267], [5.082, 8.227, 16.371], [4.778, 0.154, 18.339], [10.444, 3.717, 15.224], [7.473, 1.696, 14.9], [1.55, 3.522, 15.957], [8.405, 9.814, 17.944], [9.911, 5.239, 15.894], [3.271, 2.951, 15.993], [3.598, 8.892, 15.837], [10.774, 5.927, 18.879], [9.06, 2.661, 15.316], [8.15, 0.181, 14.319], [7.032, 4.881, 16.611], [1.46, 9.633, 14.411], [8.447, 1.866, 18.187], [6.066, 2.147, 13.72], [0.302, 9.161, 12.142], [1.687, 2.68, 12.81], [0.47, 3.67, 13.545], [1.613, 7.206, 13.385], [4.618, 3.919, 15.471], [8.302, 6.035, 16.256]]}, "run_times": ["melt and quench of 2 cells with the learned potential PET-MAD, 64 runs (168 atoms): 2,103 to 5,665 s each on 4 vCPUs (AMD EPYC, Intel Xeon).", "r²SCAN relaxation, 126 runs (168 atoms): 106 to 608 s each on 16 vCPUs (AMD EPYC, Intel Xeon).", "HSE06 single point, 4 runs (168 atoms): 455 to 755 s each on 16 vCPUs (AMD EPYC)."]}